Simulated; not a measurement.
{"formula": "CsGeSbTe3", "space_group": "P2_1/m", "property": "refractive index and optical absorption", "method": {"name": "r²SCAN+rVV10 by independent particles, moved to HSE06's gap, without excitons, local fields, phonons or spin–orbit coupling", "program": "dft", "known_error": "In our tests on 54 crystals with direct gaps over 1.2 eV, it missed the refractive index measured below the gap by 3% on average, while Abbe numbers were about a quarter too high, and absorption near the edge was often only half the measured."}, "notes": ["If p, d or f levels of Sb and Te form a band edge, spin–orbit coupling mixes them, which can brighten a weak or forbidden transition, though not one that parity forbids, and can shrink the spread between polarisations.", "The onsets share the error of HSE06's gap. In our tests on 150 semiconductors to which it gave 1 to 4 eV, HSE06 missed the measured gap by 0.3 eV on average, and was up to about 1 eV too narrow in ionic ones.", "Coordinates of k are in the reciprocal axes of the conventional cell.", "The remaining notes are on the crystal's structure and ground state.", "Without spin–orbit coupling, a narrow gap in r²SCAN+rVV10 of a compound of Sb, Te, Hg or Tl can be too wide as well as too narrow."], "caution": "Some of these results are doubtful; see the notes after them.", "structure": {"cell": {"a": 9.611, "b": 4.256, "c": 12.07, "beta": 112.88}, "sites": [["Cs", "2e", 0.05, 0.25, 0.2839], ["Ge", "2e", 0.433, 0.25, 0.5488], ["Sb", "2e", 0.5259, 0.25, 0.156], ["Te", "2e", 0.291, 0.25, 0.9079], ["Te", "2e", 0.6507, 0.25, 0.7706], ["Te", "2e", 0.7489, 0.25, 0.4255]], "relaxed_in": "r²SCAN+rVV10", "starting_structure": "a calculated one from the Alexandria database"}, "values": {"refractive_index_at_long_wavelengths": 3.56, "electronic_permittivity": 12.7, "refractive_index_at_589_nm": 3.77, "refractive_index_at_589_nm_by_polarisation": {"along b": 3.87, "at 36° from a": 3.59, "at 13° from c": 4.25}, "birefringence_at_long_wavelengths": 0.895, "birefringence_at_589_nm": 0.658, "abbe_number": null, "onset_of_direct_absorption_at_1_per_μm_eV": 1.33, "onset_above_band_gap_eV": 0.33, "onset_of_direct_absorption_at_10_per_μm_eV": 1.59, "direct_absorption_at_589_nm_per_μm": 30, "efficiency_of_an_ideal_solar_cell_0.5_μm_thick_by_direct_absorption_percent": 22.5}, "ground_state": {"method": "r²SCAN+rVV10", "program": "dft", "energy_above_hull_meV_per_atom": 18, "magnetic_order": "none"}, "notes_on_the_results": {"notes": ["Every transition is moved up by 0.27 eV, which makes the least direct gap 1.32 eV, as in HSE06. The band gap in HSE06 is 1.00 eV, and without phonons nothing is absorbed between the two.", "The transition across r²SCAN+rVV10's least direct gap, at a point near k = (0.01, 0, 0.11), is weak: its Kane energy 2|p|²/m is 0.97 eV, as a mean over polarisations. The first transition at that point whose mean Kane energy is 1 eV or more lies 0.68 eV higher.", "Some polarisation reaches 1 per μm at 1.32 eV, and at 1.55 eV all of them do, a spread of 0.23 eV. The first polarisation lies at 21° from c and the last nearly perpendicular to the bc plane, 73° apart.", "Up to 8 eV, the mean ε₂, smoothed by 0.1 eV, has peaks of 13 at 1.9 eV, 19 at 3.3 eV and 3.5 at 7.5 eV.", "Light of 589 nm lies above the direct gap, so the index there is the real part of a complex one, which we haven't tested and which can change fast with the wavelength. The mean index rises by 0.0868 from 656 to 486 nm, for an Abbe number of 31.8, which doesn't count, since the crystal absorbs at or near those wavelengths.", "Sunlight (AM1.5G) offers 48.2 mA/cm² above the band gap of 1.00 eV, of which a film 500 nm thick on a mirror, with no reflection at its front, absorbs 34.8 by direct transitions. With only the radiative loss of a perfect absorber with that gap, a film's efficiency would be 22.5%. With so indirect a gap a real film also absorbs with a phonon's help, as silicon does, and could be far more efficient.", "Spin–orbit coupling, which is left out, narrows the least direct gap by 0.18 eV, and may move the onsets by as much."]}, "run_times": {"this_property": ["HSE06 single point with band energies (12 atoms, 48 k-points, bands at 7 k-points): 79 s on 32 vCPUs (Intel Xeon).", "r²SCAN+rVV10 single point with independent-particle optics (12 atoms, 72 k-points, 163 bands, k·p interpolation between the k-points): 56 s on 16 vCPUs (Intel Xeon).", "r²SCAN+rVV10 single point with independent-particle optics (12 atoms, 72 k-points, 1 k-point for the optics, 22 empty bands): 28 s on 16 vCPUs (Intel Xeon).", "Together these used 65 vCPU-minutes."]}}